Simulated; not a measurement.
{"formula": "Ca6AgAl", "space_group": "I4/mmm", "property": "optical response and colour of a metal", "method": {"name": "r²SCAN", "program": "dft", "known_error": "In our tests on 21 metals, its reflectance near 633 nm missed the measured one by 4 percentage points in the median, but by 19 to 28 in copper, TiN and AuAl₂, and in an earlier test by 38 in VN."}, "notes": ["The spectrum is that of independent particles, without local fields or spin–orbit coupling. The free electrons' damping isn't calculated, but taken as 0.1 eV. The transitions between bands are smeared by 0.1 eV, and their lifetimes, which would smooth peaks and dips, are left out.", "A reflectance is a flat surface's at normal incidence, and the colour is that of its mirror reflection in daylight. They and ε are means over polarisations. The film is free-standing and has that mean ε, and the sunlight is AM1.5G. The sphere is far smaller than the wavelength, and a value for a range is a mean over photon energy. The dip is the lowest clear local minimum from 390 to 750 nm, and its place is only rough.", "The lowest plasmon is taken as the first energy at which ε₁ rises through zero with an ε₂ under 2, or under 5 if that zero is sharp. The strongest peak of energy loss can lie far higher. Over 8 eV ε₁ often grazes zero, so the plasmon can be many eV wide, and another zero could have counted. Its energy hasn't been tested against measurement."], "values": {"unscreened_plasma_energy_of_free_electrons_eV": 3.57, "least_unscreened_plasma_energy_over_polarisations_eV": 3.49, "polarisation_of_plasmon_and_onset": "none, as they are those of the mean ε", "lowest_plasmon_eV": 9.7, "interband_onset_eV": null, "reflectance_percent": {"450 nm": 43, "550 nm": 68, "633 nm": 76, "650 nm": 77}, "permittivity_at_633_nm": {"ε1": -8.9, "ε2": 4.6}, "dip_in_reflectance": {"wavelength_nm": 420, "reflectance_percent": 39}, "interband_ε2": {"0.5 eV": 71, "0.75 eV": 35, "1 eV": 21, "1.25 eV": 21, "1.5 eV": 9.2, "2 eV": 4.2, "3 eV": 3.9, "5 eV": 3.0}, "plasmonic_quality_−ε1/ε2_at_633_nm": 1.9, "colour_CIELAB": {"L*": 86, "a*": -2, "b*": 22, "C*": 22}, "sunlight_absorbed_by_an_opaque_piece_percent": 29, "daylight_through_a_10_nm_film_percent": 62, "width_of_hyperbolic_range_eV": 0.0, "absorption_of_a_small_sphere_in_water_um2_per_um3": {"400 to 700 nm": 56, "700 to 1350 nm": 4.8}, "mean_interband_ε2_from_800_to_2500_nm": 27}, "structure": {"cell": {"a": 5.39, "c": 18.795}, "sites": [["Ca", "4e", 0, 0, 0.2526], ["Ca", "8g", 0, 0.5, 0.0935], ["Ag", "2a", 0, 0, 0], ["Al", "2b", 0, 0, 0.5]], "relaxed_in": "r²SCAN", "starting_structure": "a calculated one from the Alexandria database"}, "ground_state": {"method": "r²SCAN", "program": "dft", "energy_above_hull_meV_per_atom": 55, "magnetic_order": "none"}, "notes_on_the_results": {"notes": ["The free electrons' plasma energy is 3.57 eV (3.5 across c and 3.7 along c). The mean ε₁ first rises through zero at 4.43 eV, but with an ε₂ of 2.7 that is too damped to count as a plasmon. With such a loss a zero counts only if its width is under a fifth of its energy, and this one's width is 4.01 eV. The lowest zero that is sharp, or has little loss, is the plasmon at 9.70 eV.", "Up to 8 eV, the mean ε₂ of the transitions between bands has local peaks of 4.1 at 3.1 eV and 3.4 at 5.9 eV. It is already over 1 at 0.3 eV, the lowest energy that is looked at, so no onset is given. A clear window, in which it stays under 1 just above the plasmon, is looked for only where the plasmon lies under 5 eV.", "At 633 nm, depending on the polarisation, it reflects 78% across c and 72% along c, a contrast of 6 points.", "Between 0.5 and 5 eV, a small sphere of it in water absorbs with its most prominent peak at 3.44 eV, where its cross-section for each volume is 97 μm² per μm³ and ε is −1.9 + 2.8i. The sphere's plasmon needs ε₁ near −3.5 and a small ε₂.", "From 4.09 eV to 4.59 eV, ε₁ is negative for one polarisation and positive for another, and that is the widest of several such stretches. But to count as hyperbolic it has to be larger in size than ε₂ in both, and no such range is 0.05 eV wide. Within that stretch it comes nearest at 4.24 eV, where ε is −0.44 + 2.6i across c and 0.45 + 2.6i along c."]}, "run_times": {"this_property": ["r²SCAN single point with independent-particle optics (8 atoms, 243 k-points, 145 bands, k·p interpolation between the k-points): 72 s on 4 vCPUs (AMD EPYC)."]}}